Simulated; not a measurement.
{"film": "amorphous Ga₂O₃", "defect": "one H in an oxygen vacancy", "method": "Plane-wave PAW DFT in VASP 6.6.1, with the potentials In_d, Ga_d_GW, Zn, O and H, at 450 eV, in a periodic amorphous cell of about 72 metal atoms, made self-consistent at the one k-point (¼, ¼, ¼). Each run begins with a rough one in PBEsol, which in a charged cell gives a BRMIX warning, as it starts from neutral atoms. Every run is a single point at a structure that r²SCAN relaxed in our DFT code, in a cell that a learned potential had quenched. A defect's structure is a minimum from a search about one site. It needn't be the lowest there, nor its charge the stable one. The cell has one defect for about 100 O, and a uniform background cancels any charge. Its O are matched to the perfect film's by the least movement, which also names any vacant site, and a distance from the defect is from the nearest of that site and its H. r²SCAN and LAK are meta-GGAs, and HSE06 is a screened hybrid. A shift is a core electron's binding energy, as XPS sees it, less its element's mean in the perfect cell. An initial-state shift has no hole, and is that of the depth of r²SCAN's 1s level, for the metals too. A shift with the hole comes from the cost in total energy of taking an electron from one atom's O 1s, In 3d, Ga 2p or Zn 2p shell and out of the cell, while the valence electrons relax, without spin, and the atoms and the other core electrons are held. That cost less the 1s level's depth is set against its mean over eight O, or two atoms of that metal, drawn at random from the perfect cell, and the difference is added to the initial-state shift. A defect's cell is aligned with the perfect one on the levels of the half of the atoms that lie furthest from the defect. The atoms described are any hydroxyl's O, the nearest metal to any H on metal and, where electrons are trapped, the nearby metal or pair of metals whose spheres gain most s electrons in r²SCAN. Beside an H, those must also match the metals that hold the electrons in our DFT code. If that leaves no O or no metal, the most changed one is added, which is that within 4 Å whose 1s level the defect moves most, up or down. In, Ga and Zn count as bonded to O within 2.65, 2.35 and 2.5 Å, and to H within 2.45, 2.2 and 2.25, and H to O within 1.3.", "film's_making": "The film is modelled by 8 cubic, periodic and stoichiometric cells of 180 atoms, with no surface and no hydrogen of their own. A learned potential cooled each from a melt, at 10 K/ps from 1,900 to 700 K, at no pressure. r²SCAN relaxed the cells to zero pressure, though a cube keeps a shear stress of about 1 GPa, and aged them: it put a vacancy (neutral, and +2) or a proton at each O, or a hydride beside each metal atom, relaxed, undid that and relaxed again, and kept any form that was over 0.04 eV lower with no O–O or metal–metal bond. A wider search can still find lower ones. A sputtered or ALD film isn't made so, and its structure may differ.", "known_errors": "An initial-state shift can have the wrong sign beside a defect: in our first 450 or so defects, r²SCAN's hole added 0.4 to 1.0 eV at a hydroxyl, and took 0.3 to 1.0 eV from a metal with trapped electrons, 0.2 ± 0.1 from a hydride's metal and 0.1 ± 0.2 from an O beside a vacancy. Beside a charged defect that was alone, with no free carriers, the shifts would be roughly 0.2 eV higher for each positive charge and lower for each negative one, which can be 100% of them, and that isn't added. The few drawn atoms leave the zero of the shifts with a hole unsure by about 0.04 eV, or 8% of a shift of 0.5 eV. In five defects' cells, a cutoff of 600 eV or four k-points moved r²SCAN's shifts by at most 0.01 eV, or 2% of their mean size. Between gases, such shifts were within about 5% of those of PySCF with all electrons, though each metal had only two or three gases. No larger cell was tried, and no second code has repeated a film.", "lab_check": "Against hydroxyls' measured O 1s shifts in eight crystalline hydroxides and oxyhydroxides, r²SCAN's were 14% (0.16 eV) off on average, mostly too small, which passes our bar of 25%. LAK's and HSE06's were 12% off. In amorphous InGaZnO₄, ZnGa₂O₄ and ZnAl₂O₄, seven separations of O 1s from a metal's line, less the same in that metal's own oxide, were 92% (0.23 eV) off in r²SCAN, which misses that bar, though the sources themselves scatter by 0.1 to 0.3 eV. The shifts of metal–metal bonds in GaSe and InSe had the right sign and were 33% too small, but are too few for a test. No shift at a vacancy or a hydride was checked.", "series": "XPS shifts: single H atoms in oxygen vacancies in amorphous Ga₂O₃", "cell": {"name": "cell 2, site 148, from a later search", "atoms_with_no_defect": "Ga72 O108", "side_Å": 12.88, "film's_density_g/cm³": 5.26}, "charge": "−1", "hydrogen_is": "H on metal", "metals_about_the_vacant_site_in_the_perfect_film": "Ga3", "atoms_within_4_Å_of_the_defect_or_described_below,_by_their_numbers_in_this_cell,_xyz_in_Å": "the vacant site: 0.89 0.58 1.35; H 179: 0.00 0.00 0.00; Ga 39: 0.54 -0.31 2.34; Ga 19: 0.83 2.08 1.54; Ga 14: 0.83 -0.96 -0.96; O 144: -0.83 -1.94 -1.15; O 150: 2.54 2.38 0.52; O 93: 1.90 0.82 -1.59; O 157: 2.41 -1.16 0.11; Ga 20: 3.09 0.70 -0.10; O 148: 2.10 -0.91 3.21; O 143: 0.04 2.76 -0.28; O 113: -0.10 -2.18 1.75; Ga 2: -1.47 -2.39 0.49; O 105: -1.19 2.43 2.00; O 131: -1.11 -0.20 3.32; Ga 35: -1.80 2.48 0.33; O 86: -2.92 1.11 -0.09; O 124: 1.30 3.46 2.74; Ga 23: 0.94 2.51 -2.06; O 79: 1.51 -1.63 -2.58; Ga 24: 3.87 0.07 2.95; O 95: 3.03 1.64 3.85; O 109: 4.39 0.36 1.17; Ga 58: -1.90 1.55 3.48; O 97: -3.02 -1.62 1.26; O 73: -0.28 2.10 4.49; Ga 0: 1.54 2.60 4.46; O 147: -2.21 1.70 -2.75; Ga 41: -1.72 -2.32 -2.76", "about_this_form": ["This form is a minimum in r²SCAN, but not in HSE06. Relaxing it in HSE06 in our DFT code led to another structure, with a move of 0.6 Å. All values here, HSE06's included, are at r²SCAN's structure.", "A wider search in r²SCAN has since found a lower form at this site and charge.", "Its H is bonded as at charge +1, and metals nearby trap the two further electrons. Except in Ga-rich films with no In, such forms nearly always lie over their site's form at +1 in HSE06, even with the Fermi level at the conduction edge."], "atoms": [{"line": "O 1s of atom 144", "is": "the most changed O within 4 Å", "neighbours_(and_how_many_O_each_metal_has)": "Ga at 1.82 Å (4 O), Ga at 1.88 Å (5 O), Ga at 1.93 Å (4 O)", "from_the_defect_Å": 2.4, "in_the_perfect_film": "Ga at 1.82 Å (4 O), Ga at 1.88 Å (4 O), Ga at 2.00 Å (5 O)", "moved_from_there_Å": 0.36, "initial-state_shift_in_r²SCAN_eV": -0.07, "of_which_the_change_from_the_perfect_film_eV": -0.93, "shift_with_the_hole_eV": {"r²SCAN": -0.07, "LAK": -0.08, "HSE06": -0.09}}, {"line": "Ga 2p of atom 14", "is": "the nearest metal to an H on metal", "neighbours": "O at 1.89, 1.92, 1.93 and 2.17 Å; H at 1.59 Å; nearest metal Ga at 2.93 Å", "from_the_defect_Å": 1.59, "in_the_perfect_film": "O at 1.82, 1.83, 1.84 and 1.97 Å; nearest metal Ga at 2.77 Å", "moved_from_there_Å": 0.34, "initial-state_shift_in_r²SCAN_eV": -0.01, "of_which_the_change_from_the_perfect_film_eV": -0.53, "shift_with_the_hole_eV": {"r²SCAN": -0.25, "LAK": -0.25, "HSE06": -0.26}}, {"line": "Ga 2p of atom 39", "is": "a metal with a share of the trapped electrons", "neighbours": "O at 1.88, 1.92 and 2.06 Å; nearest metal Ga at 2.54 Å", "from_the_defect_Å": 1.38, "in_the_perfect_film": "O at 1.83, 1.86, 1.88, 2.03 and 2.15 Å; nearest metal Ga at 3.02 Å", "moved_from_there_Å": 0.52, "s_electrons_gained_in_r²SCAN": 0.12, "initial-state_shift_in_r²SCAN_eV": 0.09, "of_which_the_change_from_the_perfect_film_eV": 0.17, "shift_with_the_hole_eV": {"r²SCAN": -0.38, "LAK": -0.39, "HSE06": -0.38}}, {"line": "Ga 2p of atom 19", "is": "a metal with a share of the trapped electrons", "neighbours": "O at 1.89, 2.02, 2.10 and 2.10 Å; nearest metal Ga at 2.54 Å", "from_the_defect_Å": 1.51, "in_the_perfect_film": "O at 1.83, 1.86, 1.94, 1.99 and 2.02 Å; nearest metal Ga at 2.80 Å", "moved_from_there_Å": 0.38, "s_electrons_gained_in_r²SCAN": 0.09, "initial-state_shift_in_r²SCAN_eV": 0.01, "of_which_the_change_from_the_perfect_film_eV": -0.07, "shift_with_the_hole_eV": {"r²SCAN": -0.49, "LAK": -0.5, "HSE06": -0.51}}], "other_atoms_within_4_Å": {"columns": "the atom (and its neighbours), its distance from the defect in Å, its initial-state shift in r²SCAN, and the change in that from the perfect film, in eV", "rows": ["O 150 (Ga3) 2.58 -0.15 0.14", "O 93 (Ga4) 2.61 0.18 -0.42", "O 157 (Ga3) 2.62 0.13 -0.21", "Ga 20 (4 O, was 5 O) 2.63 0.46 0.27", "O 148 (Ga3) 2.67 -0.25 -0.09", "O 143 (Ga4) 2.78 0.61 -0.19", "O 113 (Ga3) 2.80 0.40 0.30", "Ga 2 (4 O) 2.85 0.30 -0.04", "O 105 (Ga3) 2.86 -0.40 -0.61", "O 131 (Ga3) 2.91 -0.28 -0.12", "Ga 35 (4 O) 3.08 0.18 -0.19", "O 86 (Ga3) 3.13 0.70 0.33", "O 124 (Ga3) 3.23 -0.30 -0.43", "Ga 23 (5 O) 3.38 0.59 -0.33", "O 79 (Ga3) 3.41 -0.12 -0.32", "Ga 24 (5 O) 3.42 -0.26 -0.09", "O 95 (Ga3) 3.46 -0.22 -0.24", "O 109 (Ga3) 3.51 -0.36 -0.51", "Ga 58 (5 O, was 4 O) 3.64 -0.47 -0.32", "O 97 (Ga3) 3.65 0.79 0.36", "O 73 (Ga3) 3.68 -0.67 -0.02", "Ga 0 (5 O) 3.77 -0.13 -0.01", "O 147 (Ga3) 3.92 0.01 0.01", "Ga 41 (5 O) 4.00 -0.01 -0.17"]}, "initial-state_shifts_in_r²SCAN_of_the_cell's_107_O": {"mean_change_from_the_perfect_film_of_the_17_within_4_Å_eV": -0.17, "greatest_eV": {"here": 0.79, "at_the_same_sites_in_the_perfect_film": 0.86}, "number_over_+0.8_eV": {"here": 0, "at_the_same_sites_in_the_perfect_film": 2}}, "rough_addition_to_the_shifts_beside_the_defect_if_it_were_alone,_with_no_background_or_free_carriers,_as_a_point_charge_in_the_film's_calculated_static_permittivity_eV": -0.23, "mean_seconds_for_one_hole_on_16_vCPUs,_with_the_last_two_starting_from_r²SCAN's_orbitals": {"the start in PBEsol": 292, "r²SCAN": 388, "LAK": 407, "HSE06": 2786}, "run_times": ["r²SCAN ground state, with core levels and field gradients, in VASP, 2 runs (180 atoms): 494 to 594 s each on 16 vCPUs (AMD EPYC, Intel Xeon).", "single points with a core hole in r²SCAN, then LAK, then HSE06, in VASP, 4 runs (180 atoms): 3,550 to 4,246 s each on 16 vCPUs (AMD EPYC, Intel Xeon).", "LAK ground state, with core levels and field gradients, in VASP (180 atoms): 680 s on 16 vCPUs (Intel Xeon).", "HSE06 ground state, with core levels and field gradients, in VASP (180 atoms): 2,814 s on 16 vCPUs (Intel Xeon)."]}